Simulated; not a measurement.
{"formula": "C15H12Au2Cl6N4", "space_group": "P-1", "property": "orbital make-up of the electronic states", "method": {"name": "r²SCAN+rVV10, with Löwdin's projections of the states", "program": "our DFT code", "known_error": "In our tests on 61 crystals, our DFT code and VASP agreed within 0.05 eV on a centre and 1 point on a share nine times in ten, but another choice of orbitals often changes a share by 10 to 60% of itself, and typically moves a centre by 0.1 eV, or by 0.3 for an early metal's d and 0.7 for a metal's p."}, "notes": ["Our DFT code projects the states on free atoms' orbitals, made orthogonal by Löwdin's method, and our own script averages over energy, so counts and shares are approximate.", "A shell's centre is the mean energy of the middle 80% of its filled states, over all its element's atoms, and its marks are the means around their 10% and 90% points. Its count includes its share of the bonds, so a formally empty shell has one too.", "Energies are from the valence-band top, and states are counted down to −12 eV. A shell may have gaps between its marks, so its centre is a mean and needn't be a level. Weight in a distant band can pull a mark far out, and the centre too.", "The shares of the highest filled and the lowest empty state are means over any states that are degenerate with them. Those within 0.3 eV can differ, since a flatter band nearby can outweigh that state.", "The rest of the states lies in shells that aren't named, such as most elements' outer s, or in no orbital, as between the atoms. Most metals' empty p shells aren't projected on, so their neighbours' counts and shares take in part of that weight.", "These states are calculated without spin–orbit coupling, which would split Au 5d."], "caution": "Some of these results are doubtful; see the notes after them.", "structure": {"cell": {"a": 10.396, "b": 10.468, "c": 10.703, "alpha": 67.45, "beta": 71.51, "gamma": 78.13}, "sites": [["Au", "2i", 0.0173, 0.1399, 0.0768], ["Au", "2i", 0.3119, 0.3618, 0.1022], ["C", "2i", 0.0095, 0.672, 0.5414], ["C", "2i", 0.0325, 0.4849, 0.2396], ["C", "2i", 0.0622, 0.5443, 0.6272], ["C", "2i", 0.0757, 0.7366, 0.401], ["C", "2i", 0.1861, 0.4774, 0.5702], ["C", "2i", 0.195, 0.6667, 0.3473], ["C", "2i", 0.198, 0.1605, 0.4048], ["C", "2i", 0.2501, 0.5395, 0.4306], ["C", "2i", 0.3712, 0.0787, 0.6287], ["C", "2i", 0.3869, 0.7784, 0.5059], ["C", "2i", 0.4019, 0.1611, 0.4871], ["C", "2i", 0.419, 0.8561, 0.365], ["C", "2i", 0.4622, 0.0731, 0.7011], ["C", "2i", 0.4783, 0.7693, 0.5822], ["C", "2i", 0.4832, 0.7009, 0.7228], ["N", "2i", 0.1098, 0.2879, 0.3775], ["N", "2i", 0.1319, 0.3824, 0.2452], ["N", "2i", 0.3328, 0.1891, 0.3891], ["N", "2i", 0.4034, 0.273, 0.2632], ["H", "2i", 0.0355, 0.5728, 0.1443], ["H", "2i", 0.0362, 0.8351, 0.3363], ["H", "2i", 0.1582, 0.0926, 0.5119], ["H", "2i", 0.2012, 0.109, 0.332], ["H", "2i", 0.2292, 0.3813, 0.6353], ["H", "2i", 0.2477, 0.7124, 0.2377], ["H", "2i", 0.2817, 0.0221, 0.6801], ["H", "2i", 0.2954, 0.725, 0.5567], ["H", "2i", 0.3468, 0.4922, 0.3835], ["H", "2i", 0.3518, 0.864, 0.3026], ["H", "2i", 0.4125, 0.6364, 0.811], ["H", "2i", 0.4404, 0.0134, 0.8124], ["Cl", "2i", 0.0701, 0.8776, 0.6913], ["Cl", "2i", 0.1029, 0.1671, 0.8447], ["Cl", "2i", 0.1968, 0.791, 0.9574], ["Cl", "2i", 0.2075, 0.4597, 0.9259], ["Cl", "2i", 0.2341, 0.0652, 0.1084], ["Cl", "2i", 0.4853, 0.6587, 0.0543]], "relaxed_in": "r²SCAN+rVV10", "starting_structure": "a measured one from the Crystallography Open Database"}, "values": {"filled_shells": {"Au 5d": {"electrons_per_atom": 8.9, "centre_eV": -4.37, "lower_mark_eV": -6.4, "upper_mark_eV": -1.7}, "C 2p": {"electrons_per_atom": 2.8, "centre_eV": -4.94, "lower_mark_eV": -9.7, "upper_mark_eV": -0.9}, "N 2p": {"electrons_per_atom": 3.1, "centre_eV": -6.07, "lower_mark_eV": -10.7, "upper_mark_eV": -1.2}, "H 1s": {"electrons_per_atom": 0.7, "centre_eV": -5.9, "lower_mark_eV": -9.7, "upper_mark_eV": -3.2}, "Cl 3p": {"electrons_per_atom": 5.4, "centre_eV": -2.03, "lower_mark_eV": -4.8, "upper_mark_eV": -0.7}}, "shares_within_0.3_eV_of_the_valence_band_top_percent": {"C 2p": 68, "N 2p": 19, "Cl 3p": 11, "Au 5d": 1, "H 1s": 1, "the rest": 1}, "shares_within_0.3_eV_of_the_conduction_band_bottom_percent": {"Cl 3p": 36, "Au 5d": 34, "N 2p": 15, "C 2p": 3, "the rest": 12}, "shares_of_the_highest_filled_state_percent": {"C 2p": 73, "N 2p": 19, "Cl 3p": 7, "the rest": 1}, "shares_of_the_lowest_empty_state_percent": {"Cl 3p": 36, "Au 5d": 34, "N 2p": 15, "C 2p": 3, "the rest": 12}}, "ground_state": {"method": "r²SCAN+rVV10", "program": "our DFT code", "energy_above_hull_meV_per_atom": 289, "magnetic_order": "none"}, "notes_on_the_results": {"notes": ["What a shell has below the lowest energy that is counted, as in the 2s bands of N, O and F, is left out, so its count can be short. That limit may run through a band here, so the marks and centres of N 2p may depend on it.", "The remaining notes are on the crystal's structure and ground state.", "In our tests on crystals of molecules, so narrow a gap in r²SCAN+rVV10 was typically 25 to 40% narrower than HSE06's."]}, "run_times": {"this_property": ["Our DFT code, r²SCAN+rVV10 single point with density of states (78 atoms, 3×3×3 k-mesh, 6×6×6 k-mesh for the density of states): 9.6 min on 16 vCPUs (Intel Xeon)."]}}